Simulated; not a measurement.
{"formula": "La3Zn2In", "space_group": "P4/mmm", "property": "orbital make-up of the electronic states", "method": {"name": "r²SCAN, with Löwdin's projections of the states", "program": "our DFT code", "known_error": "In our tests on 61 crystals, our DFT code and VASP agreed within 0.05 eV on a centre and 1 point on a share nine times in ten, but another choice of orbitals often changes a share by 10 to 60% of itself, and typically moves a centre by 0.1 eV, or by 0.3 for an early metal's d and 0.7 for a metal's p."}, "notes": ["Our DFT code projects the states on free atoms' orbitals, made orthogonal by Löwdin's method, and our own script averages over energy, so counts and shares are approximate.", "A shell's centre is the mean energy of the middle 80% of its filled states, over all its element's atoms, and its marks are the means around their 10% and 90% points. Its count includes its share of the bonds, so a formally empty shell has one too.", "In our tests against measurement (in arXiv:1505.05245 and arXiv:2007.11150), r²SCAN put the d states of Zn and Cd 1.6 to 3.2 eV too high.", "Energies are from the Fermi level, and states are counted down to −12 eV, or −17 for La 5d, Zn 3d, In 5s and In 5p. A shell may have gaps between its marks, so its centre is a mean and needn't be a level. Weight in a distant band can pull a mark far out, and the centre too.", "Densities of states are of both spins, and are converged to about 5%, except beside narrow peaks and in dips. Those at the Fermi level are averaged over about 0.1 eV, so beside a steep edge they take in its tail.", "The rest of the states lies in shells that aren't named, such as most elements' outer s, or in no orbital, as between the atoms. Most metals' empty p shells aren't projected on, so their neighbours' counts and shares take in part of that weight.", "The d shell of La is wide enough to take in part of the neighbours' states, so its weight in the filled states and at the Fermi level can be too high.", "The f shell of La is empty in the free atom, so its count is mixed in from other states, and its weight in the filled states and at the Fermi level depends much on the projection.", "These states are calculated without spin–orbit coupling, which would split In 5p."], "caution": "The crystal's structure or ground state is in some doubt; see the notes after the results.", "values": {"filled_shells": {"La 5d": {"electrons_per_atom": 2.5, "centre_eV": -1.55, "lower_mark_eV": -4.5, "upper_mark_eV": -0.2}, "La 4f": {"electrons_per_atom": 0.1, "centre_eV": -0.91, "lower_mark_eV": -3.6, "upper_mark_eV": -0.1}, "Zn 3d": {"electrons_per_atom": 9.9, "centre_eV": -7.15, "lower_mark_eV": -7.2, "upper_mark_eV": -7.1}, "In 5s": {"electrons_per_atom": 1.2, "centre_eV": -5.24, "lower_mark_eV": -6.3, "upper_mark_eV": -3.2}, "In 5p": {"electrons_per_atom": 2.0, "centre_eV": -1.4, "lower_mark_eV": -3.7, "upper_mark_eV": -0.3}}, "states_at_the_fermi_level_per_eV_per_atom": 0.88, "mean_states_per_eV_per_atom_in_ranges_from_the_fermi_level": {"−1.5 to 0 eV": 0.85, "−0.3 to 0 eV": 1.05, "0 to 0.3 eV": 0.89, "0 to 1.5 eV": 1.05}, "shares_at_the_fermi_level_percent": {"La 5d": 65, "In 5p": 11, "La 4f": 7, "In 5s": 1, "Zn 3d": 1, "the rest": 15}, "states_at_the_fermi_level_per_eV_per_atom_of_its_element": {"La 5d": 1.15, "La 4f": 0.13, "Zn 3d": 0.016, "In 5s": 0.045, "In 5p": 0.57}}, "structure": {"cell": {"a": 3.771, "c": 11.781}, "sites": [["La", "1a", 0, 0, 0], ["La", "2g", 0, 0, 0.3149], ["Zn", "2h", 0.5, 0.5, 0.1542], ["In", "1d", 0.5, 0.5, 0.5]], "relaxed_in": "r²SCAN", "starting_structure": "a calculated one from the Alexandria database"}, "ground_state": {"method": "r²SCAN", "program": "our DFT code", "energy_above_hull_meV_per_atom": 21, "magnetic_order": "ferromagnetic", "kind_of_order_is_decided_in_this_method": false}, "notes_on_the_results": {"notes": ["Within 1.5 eV of the Fermi level the density of states, per eV and atom and averaged over about 0.1 eV, is highest (1.77) at +1.25 eV. Within 1.5 eV of the Fermi level it is lowest (0.32) at +0.55 eV.", "The remaining notes are on the crystal's structure and ground state.", "The magnetic order is undecided, since the lowest states are too close to rank with confidence. DFT often gives a metal weak moments that the real one lacks, so this one's may not be real."]}, "run_times": {"this_property": ["Our DFT code, r²SCAN single point with density of states (6 atoms, 300 k-points, 1,734-point k-mesh for the density of states, spin-polarised): 30 s on 16 vCPUs (AMD EPYC)."]}}